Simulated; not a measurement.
{"formula": "Y3Pd4Sn", "space_group": "Pm", "property": "relaxed structure and formation energy", "method": {"name": "r²SCAN", "program": "dft", "known_error": "On alloys and other crystals with few anions or none in our tests, it missed measured formation enthalpies by 0.05 eV per atom and volumes by 1.5% on average. Its competing phases and elements may have used any of our builds. Put on one zero, their energies agreed within 0.13 meV per atom in nine of ten, but about one magnetic run in fifty ended in another state."}, "notes": ["A learned potential took the relaxation's first steps, and DFT finished it. No distortion of lower symmetry was looked for, except any that an order of spins or orbitals brings, so the crystal may be unstable against one.", "The values with spin–orbit coupling rest on a further run, with no atom moved. All the others leave it out.", "The hull is built from a list of measured and predicted phases of these elements, in the same method. Most of those were relaxed by a learned potential and then loosely by DFT, which in a few left the potential's cell as it was.", "In our tests the cohesive energies of 22 transition metals missed by 0.4 eV per atom on average, and a compound carries its elements' errors in proportion.", "The states at the Fermi level are averaged over about 0.1 eV.", "A label such as Y1 counts that element's sites, in the structure's order.", "The formation energy is relative to hcp Y (ferromagnetic in r²SCAN, unlike the real metal; the moments lower that metal by about 40 meV per Y atom), fcc Pd (ferromagnetic in r²SCAN, unlike the real metal; the moments lower that metal by about 10 meV per Pd atom) and grey Sn.", "Our list of phases has no other structure of this formula, so none was compared.", "r²SCAN puts grey tin, the reference for Sn, about 0.1 eV per atom too far below white tin, the metal (against the real difference in Mehl et al., arXiv:2010.07168). So a metal's formation energy can be about 0.1 eV too high for each Sn atom, as our fit to measured intermetallics also finds, with a wide scatter. That changes its energy above the hull only where elemental Sn is a competing phase."], "structure": {"cell": {"a": 5.441, "b": 4.528, "c": 6.857, "beta": 90.93}, "sites": [["Y", "1a", 0, 0, 0], ["Y", "1a", 0.2121, 0, 0.4966], ["Y", "1b", 0.5049, 0.5, 0.866], ["Pd", "1a", 0.5217, 0, 0.1591], ["Pd", "1a", 0.7061, 0, 0.6182], ["Pd", "1b", 0.005, 0.5, 0.7106], ["Pd", "1b", 0.2096, 0.5, 0.227], ["Sn", "1b", 0.7208, 0.5, 0.352]], "relaxed_in": "r²SCAN", "before_relaxation": {"source": "a calculated one from the Open Quantum Materials Database", "space_group": "Pm", "cell": {"a": 5.549, "b": 4.497, "c": 6.841, "beta": 90.64}, "sites": [["Y", "1a", 0, 0, 0], ["Y", "1a", 0.2228, 0, 0.4965], ["Y", "1b", 0.5087, 0.5, 0.8602], ["Pd", "1a", 0.5242, 0, 0.1531], ["Pd", "1a", 0.7152, 0, 0.6123], ["Pd", "1b", 0.0139, 0.5, 0.7125], ["Pd", "1b", 0.2141, 0.5, 0.2208], ["Sn", "1b", 0.731, 0.5, 0.3479]]}}, "values": {"formation_energy_eV_per_atom": -0.867, "energy_above_hull_meV_per_atom": 86, "cohesive_energy_eV_per_atom": 4.87, "band_gap_eV": 0.0, "states_at_fermi_level_per_eV_per_atom": 0.52, "unenhanced_sommerfeld_coefficient_mJ_per_K2_per_mol_of_atoms": 1.24, "density_g_per_cm3": 7.97, "volume_Å3_per_atom": 21.12, "magnetic_order": "none", "formation_energy_with_spin_orbit_eV_per_atom": -0.863, "band_gap_with_spin_orbit_eV": 0.0, "states_at_fermi_level_with_spin_orbit_per_eV_per_atom": 0.52, "dimensions_of_bonding": 3, "is_polar": true, "nearest_neighbours_Å": {"Y–Pd": 2.8, "Pd–Sn": 2.81, "Pd–Pd": 2.85}, "neighbours": {"Y1": "7 Pd at 2.84 to 3.05 Å, 6 Y at 3.58 to 3.69 Å and 2 Sn at 3.66 Å", "Y2": "7 Pd at 2.80 to 2.93 Å, 4 Y (1 at 3.58, 1 at 3.66 and 2 at 3.73 Å) and 4 Sn (2 at 3.63 and 2 at 3.72 Å)", "Y3": "7 Pd at 2.91 to 3.04 Å, 1 Sn at 3.52 Å and 6 Y (2 at 3.63, 2 at 3.69 and 2 at 3.73 Å) [1 more Sn at 3.73 Å]", "Pd1 and Pd2": "2 Sn at 2.83 to 2.91 Å, 5 Y at 2.80 to 3.05 Å and 3 Pd (2 at 2.85 to 2.87 and 1 at 3.29 Å)", "Pd3": "2 Pd at 2.85 Å, 1 Sn at 2.88 Å and 6 Y at 2.91 to 3.01 Å", "Pd4": "2 Sn at 2.81 and 2.90 Å, 2 Pd at 2.87 Å and 5 Y (2 at 2.92 and 3 at 2.97 Å)", "Sn": "7 Pd at 2.81 to 2.91 Å and 1 Y at 3.52 Å [7 more Y at 3.63 to 3.73 Å]"}, "lowest_mixture_of_other_formulas": [{"formula": "YPdSn", "space_group": "Pnma", "share_of_atoms": 0.375, "formation_energy_eV_per_atom": -0.989, "structure_is_from": "the Materials Project"}, {"formula": "Y3Pd5", "space_group": "Cmcm", "share_of_atoms": 0.333, "formation_energy_eV_per_atom": -0.93, "structure_is_from": "Alexandria"}, {"formula": "Y3Pd4", "space_group": "R-3", "share_of_atoms": 0.292, "formation_energy_eV_per_atom": -0.933, "structure_is_from": "the Materials Project"}], "energy_above_that_mixture_meV_per_atom": 86}, "notes_on_the_results": {"notes": ["No lower state came from starting with parallel or opposed spins."]}, "run_times": {"relaxation_and_ground_state": ["The learned potential PET-MAD, first guess at the structure, which DFT may not use (8 atoms): 17 s on 4 vCPUs (AMD EPYC).", "r²SCAN single point, 10 runs (8 atoms): from 10 s (192 k-points, light settings) to 92 s (200 k-points, spin-polarised, light settings) on 4 vCPUs, summing to 6.4 min.", "r²SCAN single point, 3 runs: from 12 s (8 atoms, 540 k-points) to 37 s (16 atoms, 96 k-points, spin-polarised, light settings) on 16 vCPUs, summing to 77 s.", "r²SCAN relaxation (8 atoms, 224 k-points, 5 steps): 11 s on 16 vCPUs (AMD EPYC).", "r²SCAN single point with band energies (8 atoms, 240 k-points, bands at 365 k-points): 15 s on 16 vCPUs (AMD EPYC).", "r²SCAN single point with density of states (8 atoms, 128 k-points, 1,024-point k-mesh for the density of states): 11 s on 16 vCPUs (AMD EPYC).", "r²SCAN+SOC single point with density of states (8 atoms, 128 k-points, 1,024-point k-mesh for the density of states): 52 s on 16 vCPUs (Intel Xeon).", "Together these used 71 vCPU-minutes."]}}